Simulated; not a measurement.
{"formula": "La8Rh5Au", "space_group": "I-4", "property": "plasma frequency and Fermi velocity", "method": {"name": "r²SCAN", "program": "The DFT code and BoltzTraP2 26.3.1", "known_error": "In our tests on 28 metals, its plasma frequencies missed the measured ones by 13% in the median and were mostly too high, most of all in the magnets Fe and FeSn, at 1.7 and 2.6 times the measured."}, "notes": ["BoltzTraP2 interpolated the bands from 216 irreducible k-points. The sums over the Fermi surface are at 300 K, without spin–orbit coupling. The plasma frequency is Drude's, unscreened. All electrons are taken to have one mean free path λ, which isn't calculated. Correlations that make electrons heavier are left out."], "structure": {"cell": {"a": 9.144, "c": 8.909}, "sites": [["La", "8g", 0.0508, 0.2996, 0.9254], ["La", "8g", 0.0611, 0.1853, 0.3278], ["Rh", "2a", 0, 0, 0], ["Rh", "8g", 0.1334, 0.2449, 0.6251], ["Au", "2c", 0, 0.5, 0.25]], "relaxed_in": "r²SCAN", "starting_structure": "a calculated one from the Alexandria database"}, "values": {"plasma_frequency_eV": 1.43, "rms_fermi_velocity_1e5_m_per_s": 3.26, "resistivity_times_mean_free_path_1e-16_ohm_m2": 88.1, "lowest_plasma_frequency_eV": 1.31, "highest_plasma_frequency_eV": 1.48, "resistivity_times_mean_free_path_along_best_axis_1e-16_ohm_m2": 84.9, "resistivity_times_mean_free_path_along_worst_axis_1e-16_ohm_m2": 95.2}, "ground_state": {"method": "r²SCAN", "program": "dft", "energy_above_hull_meV_per_atom": 0, "magnetic_order": "none"}, "notes_on_the_results": {"notes": ["The plasma frequency is 1.48 eV in the ab plane and 1.31 along c, with a root mean square of 1.43. On their own k-mesh, these sums have 0.20 states per eV and atom at the Fermi level.", "The resistivity times λ is 84.9 × 10⁻¹⁶ Ω m² in the ab plane and 95.2 along c, with a harmonic mean of 88.1."]}, "run_times": {"this_property": ["r²SCAN single point with band energies, 5 runs (14 atoms, 108 k-points): from 18 s (bands at 32 k-points) to 1.8 min (bands at 320 k-points) on 16 vCPUs (AMD EPYC), summing to 4.9 min.", "BoltzTraP2, band interpolation and Boltzmann transport, 3 runs (14 atoms): from 3 s (7 bands, 32 irreducible k-points) to 4 s (8 bands, 216 irreducible k-points) on 4 vCPUs (AMD EPYC), summing to 10 s.", "Together these used 79 vCPU-minutes."]}}